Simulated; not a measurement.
{"subject": "4H-SiC with Ga on 2.08% of the C sites (1.0×10²¹ cm⁻³)", "series": ["Dopants on 2.08% of the C sites of 4H-SiC (1.0×10²¹ cm⁻³)", "Ga on C in 4H-SiC"], "host": {"name": "4H-SiC", "space_group": "P6_3mc", "conventional_vectors_ang": {"a": [1.539, -2.665, 0.0], "b": [-3.078, 0.0, 0.0], "c": [0.0, 0.0, -10.077]}, "about": "Its lattice was relaxed beforehand in our DFT code, with r²SCAN.", "conduction_edge_at": "M", "valence_edge_at": "Γ"}, "cell": {"about": "One neutral dopant in a periodic cell with the undoped lattice, so the dopants form an ordered array, all of them substitutional, with no pairs, clusters or compensating defects. It doesn't show whether so much can be dissolved, or how much of it would be active in a real sample. In particular, one neutral dopant can't form a negative DX centre by taking another's electron.", "formula": "Si48C47Ga", "nearest_dopants_apart_ang": 10.1, "vectors_ang": [[0.0, 0.0, -10.077], [-9.233, -5.331, 0.0], [-9.233, 5.331, 0.0]]}, "structure": {"method": "r²SCAN in VASP 6.6.1 (our patched build), on a k-mesh of 3×3×3, through Γ, with our own optimiser. PBEsol first relaxed 12 starts with no symmetry in a cell of 72 atoms: the dopant on each of the 2 distinct sites, and on the best one or two, with its neighbours moved out or in, with a bond broken in either of two ways, and shaken. r²SCAN then relaxed the lowest few there, each with the symmetry that it nearly had, and the best once more with no symmetry and a bond stretched. The lowest, and up to three others that might be lower at this concentration, were then relaxed in this cell. A form with less symmetry is taken only if it's lower by about 0.03 eV. In r²SCAN, a dopant whose valence differs from the replaced atom's began with a moment, and unless one is given lost it, or was lower without it. A hybrid's own relaxation, which wasn't run, might trap a carrier that this leaves free.", "site": "C 2b, beside 4 Si (hexagonal)", "point_group": "3m", "keeps_the_site's_symmetry": true, "dopant's_move_ang": 0.03, "bonds_ang": ["Si 2.157", "Si 2.174", "Si 2.174", "Si 2.174"], "moment_bohr_magnetons": 1.0, "the_replaced_atom's_bonds_ang": ["Si 1.883", "Si 1.883", "Si 1.883", "Si 1.895"], "atoms_near_the_dopant_ang": ["Ga 0.000 0.000 0.000", "Si 0.000 0.000 -2.157", "Si 1.762 1.017 0.767", "Si -1.762 1.017 0.767", "Si 0.000 -2.034 0.767", "C -3.147 0.007 0.024", "C 1.568 -2.729 0.024", "C -1.568 -2.729 0.024", "C 1.579 2.722 0.024", "C -1.580 2.722 0.024", "C 3.147 0.007 0.024", "C 1.585 0.915 -2.585", "C -1.585 0.915 -2.585", "C 0.000 -1.830 -2.585", "C 1.585 0.915 2.617", "C -1.585 0.915 2.617", "C 0.000 -1.830 2.617", "Si 3.072 -1.773 0.650", "Si -3.072 -1.773 0.650", "Si 0.000 3.547 0.650", "Si -3.080 0.012 -1.878", "Si 1.530 -2.673 -1.878", "Si -1.530 -2.673 -1.878", "Si 1.550 2.661 -1.878", "Si -1.550 2.661 -1.878", "Si 3.080 0.012 -1.878", "Si 1.546 -0.893 3.175", "Si -1.546 -0.893 3.175", "Si 0.000 1.785 3.175"], "other_forms": [{"energy_over_it_eV": 0.01, "site": "C 2a, beside 4 Si (quasi-cubic)", "point_group": "3m", "keeps_the_site's_symmetry": true, "dopant's_move_ang": 0.04, "bonds_ang": ["Si 2.142", "Si 2.175", "Si 2.175", "Si 2.175"], "moment_bohr_magnetons": 1.0}], "notes": ["Another site or form lies close, and the other methods might prefer it."]}, "lattice_strain": {"method": "r²SCAN in VASP 6.6.1 (our patched build): the doped cell's stress, less the undoped cell's and corrected for the plane waves' cutoff and the forces left on its atoms, over the host's stiffness. This is the strain that would free the cell, to first order, averaged over the dopant's orientations. It includes the free carriers' own effect. The bands below are at the undoped lattice, and the gap's further change is the undoped host's under this strain, in r²SCAN.", "known_error": "Against measured lattices, for 17 dopants in Si, Ge, diamond, GaAs, GaSb and two oxides, the median error in the strain over the dopants' density was 0.25 Å³, or 9%, with every sign right, which passed our check. In those oxides, Nb's in SrTiO₃ was 1% too large, and Sn's in In₂O₃ 37% too small. It has no layered host.", "mean_linear_strain_percent": 0.568, "by_axis_percent": {"across c": 0.502, "along c": 0.701}, "linear_strain_over_the_dopants'_density_ang3": 5.64, "gap's_further_change_eV": -0.02}, "bands": {"method": "Each method is a self-consistent run in VASP 6.6.1 (our patched build) on the structure above, with a Gaussian smearing of 0.08 eV and no spin–orbit coupling. Our own script unfolds its orbitals by projecting them on the host's Bloch states. A doped cell's band edge is where most of the weight of the host's edge state has gone, so the dopant's own states may lie in the gap beyond it. Where the dopant splits degenerate states, an edge or valley is the mean of those that fold onto one k-point of the cell. Changes are from the same cell with no dopant, and an edge's own shift is against the mean potential at the cores of the host's atoms beyond the dopant's neighbours. A share on an atom is that of the weight within all the atoms' spheres. Carriers count as free where over half of their orbital (or 35%, if that gives a whole number of them) lies on the host's few states nearest the edge, or nearly all on its nearest dozen, and the edge itself holds some. Two filled orbitals that share one such state evenly count as one. The plane waves reach 430 eV, with the PAW files C_GW, Ga_d_GW and Si_GW. Levels are from the doped cell's valence edge, and their ranges are over the k-points that were run. The dopant's own are the states with over a quarter of their weight on it, within the energies that were looked at. For these levels, an edge that isn't well defined is taken as the undoped cell's, aligned by the potential at the cores, or, in a cell with no free carriers or partly filled band, as its lowest empty level, if that is higher.", "known_error": "Which of a dopant's carriers are bound, and its own levels, weren't checked against measurements, and one dopant in a cell can't be a mixture of charge states. Mo on 6.25% of In₂O₃'s In sites has no free electrons here in HSE06, though measured Mo-doped films have 2 to 5×10²⁰ cm⁻³. In our tests on F in ZnO and Al in Si, a cutoff of 620 eV with finer grids moved the meta-GGAs' change of gap, Fermi level and mass by at most 1%. For Al in 54 atoms of Si, a finer k-mesh moved HSE06's by 3%, 1% and under 1%. The array's shape matters. For 147 dopants in two shapes of cell, scaled to one concentration, r²SCAN's change of gap differed by a median of 0.012 eV (28% of it), and for one in ten by over 0.04 eV, or more than its own size.", "HSE06, a screened hybrid": {"k_mesh": "2×2×2, shifted off Γ", "spin": "It was started with a moment, and the array's moments are all parallel. An edge's level is the two spins' mean.", "outcome": "It gives no free carriers to the host's bands. The Fermi level lies in a partly filled band of the dopant's own making.", "moment_bohr_magnetons": {"cell": 1.0, "in_the_dopant's_sphere": 0.23, "in_its_neighbours'": 0.18}, "undoped_gap_eV": 3.136, "conduction_edge": {"shift_eV": 0.004, "weight_kept_percent": 97, "on_the_dopant_percent": 2.3, "split_in_the_minority_spin_between": [{"shift_eV": -0.106, "weight_percent": 29}, {"shift_eV": 0.056, "weight_percent": 65}], "minority_spin_over_majority_eV": 0.01}, "valence_edge": {"note": "It isn't well defined, since the dopant spreads its weight over levels that lie well apart.", "split_in_the_majority_spin_between": [{"shift_eV": -0.224, "weight_percent": 67}, {"shift_eV": 0.803, "weight_percent": 27}]}, "valence_band_at_the_level_that_one_hole_for_each_dopant_would_reach": {"slope_over_the_undoped_band's": 0.78, "at_each_pair_of_k_points": [0.86, 0.72], "with_only_the_seven_nearest_put_down_to_the_array": 0.78, "with_the_array's_own_slowing": 0.63, "weight_kept_percent": 73, "on_the_dopant_percent": 1.1, "mostly_in_its_shell": "p", "on_the_replaced_atom_when_undoped_percent": 1.6}, "impurity_bands_in_the_gap": [{"spin": "majority", "mean_eV": 0.69, "range_eV": [0.61, 0.8], "filled_percent": 100, "on_the_dopant_percent": 29, "on_its_neighbours_percent": 24, "can_hold_electrons": 3}, {"spin": "minority", "mean_eV": 0.76, "range_eV": [0.75, 0.78], "filled_percent": 100, "on_the_dopant_percent": 30, "on_its_neighbours_percent": 26, "can_hold_electrons": 1}, {"spin": "minority", "mean_eV": 1.36, "range_eV": [1.28, 1.45], "filled_percent": 50, "on_the_dopant_percent": 31, "on_its_neighbours_percent": 26, "can_hold_electrons": 2}], "dopant's_own_levels": [{"shell": "p", "spin": "majority", "range_at_its_few_k_points_eV": [0.62, 0.8], "on_the_dopant_percent": 29}, {"shell": "p", "spin": "minority", "range_at_its_few_k_points_eV": [0.75, 0.77], "on_the_dopant_percent": 30}, {"shell": "p", "spin": "minority", "range_at_its_few_k_points_eV": [1.28, 1.44], "on_the_dopant_percent": 31}], "energies_looked_at_eV": [-1.3, 6.6], "notes": ["Its k-mesh is too coarse to give a wide band's mean level or filling, and may part one such band into several entries."]}, "r²SCAN, a meta-GGA": {"k_mesh": "5×5×5, through Γ", "spin": "It was started with a moment, and the array's moments are all parallel. An edge's level is the two spins' mean.", "outcome": "It gives no free carriers to the host's bands. The Fermi level lies in a partly filled band of the dopant's own making.", "moment_bohr_magnetons": {"cell": 1.0, "in_the_dopant's_sphere": 0.22, "in_its_neighbours'": 0.17}, "undoped_gap_eV": 2.605, "conduction_edge": {"shift_eV": 0.009, "weight_kept_percent": 96, "on_the_dopant_percent": 2.5, "split_in_the_minority_spin_between": [{"shift_eV": -0.103, "weight_percent": 29}, {"shift_eV": 0.062, "weight_percent": 65}], "minority_spin_over_majority_eV": 0.01}, "valence_edge": {"note": "It isn't well defined, since the dopant spreads its weight over levels that lie well apart.", "split_in_the_majority_spin_between": [{"shift_eV": -0.216, "weight_percent": 67}, {"shift_eV": 0.775, "weight_percent": 28}]}, "valence_band_at_the_level_that_one_hole_for_each_dopant_would_reach": {"slope_over_the_undoped_band's": 0.77, "at_each_pair_of_k_points": [0.86, 0.71], "with_only_the_seven_nearest_put_down_to_the_array": 0.77, "with_the_array's_own_slowing": 0.62, "weight_kept_percent": 72, "on_the_dopant_percent": 1.2, "mostly_in_its_shell": "p", "on_the_replaced_atom_when_undoped_percent": 1.6}, "impurity_bands_in_the_gap": [{"spin": "majority", "mean_eV": 0.66, "range_eV": [0.57, 0.77], "filled_percent": 100, "on_the_dopant_percent": 29, "on_its_neighbours_percent": 23, "can_hold_electrons": 3}, {"spin": "minority", "mean_eV": 0.7, "range_eV": [0.68, 0.72], "filled_percent": 100, "on_the_dopant_percent": 30, "on_its_neighbours_percent": 25, "can_hold_electrons": 1}, {"spin": "minority", "mean_eV": 1.06, "range_eV": [0.97, 1.14], "filled_percent": 50, "on_the_dopant_percent": 31, "on_its_neighbours_percent": 25, "can_hold_electrons": 2}], "dopant's_own_levels": [{"shell": "p", "lies": "in the gap", "spin": "majority", "mean_eV": 0.66, "range_eV": [0.57, 0.77], "filled_percent": 100, "on_the_dopant_percent": 29}, {"shell": "p", "lies": "in the gap", "spin": "minority", "mean_eV": 0.94, "range_eV": [0.68, 1.14], "filled_percent": 67, "on_the_dopant_percent": 30}], "energies_looked_at_eV": [-1.4, 6.1]}, "TASK, a meta-GGA made for band gaps": {"k_mesh": "5×5×5, through Γ", "spin": "It was started with a moment, and the array's moments are all parallel. An edge's level is the two spins' mean.", "outcome": "It gives no free carriers to the host's bands. The Fermi level lies in a partly filled band of the dopant's own making.", "moment_bohr_magnetons": {"cell": 1.0, "in_the_dopant's_sphere": 0.24, "in_its_neighbours'": 0.17}, "undoped_gap_eV": 2.954, "conduction_edge": {"shift_eV": 0.004, "weight_kept_percent": 97, "on_the_dopant_percent": 2.5, "split_in_the_minority_spin_between": [{"shift_eV": -0.128, "weight_percent": 30}, {"shift_eV": 0.069, "weight_percent": 65}], "minority_spin_over_majority_eV": 0.013}, "valence_edge": {"note": "It isn't well defined, since the dopant spreads its weight over levels that lie well apart.", "split_in_the_majority_spin_between": [{"shift_eV": -0.223, "weight_percent": 67}, {"shift_eV": 0.85, "weight_percent": 27}]}, "valence_band_at_the_level_that_one_hole_for_each_dopant_would_reach": {"slope_over_the_undoped_band's": 0.77, "at_each_pair_of_k_points": [0.86, 0.71], "with_only_the_seven_nearest_put_down_to_the_array": 0.77, "with_the_array's_own_slowing": 0.62, "weight_kept_percent": 72, "on_the_dopant_percent": 1.2, "mostly_in_its_shell": "p", "on_the_replaced_atom_when_undoped_percent": 1.6}, "impurity_bands_in_the_gap": [{"spin": "majority", "mean_eV": 0.72, "range_eV": [0.62, 0.85], "filled_percent": 100, "on_the_dopant_percent": 30, "on_its_neighbours_percent": 23, "can_hold_electrons": 3}, {"spin": "minority", "mean_eV": 0.78, "range_eV": [0.76, 0.8], "filled_percent": 100, "on_the_dopant_percent": 30, "on_its_neighbours_percent": 25, "can_hold_electrons": 1}, {"spin": "minority", "mean_eV": 1.17, "range_eV": [1.08, 1.25], "filled_percent": 50, "on_the_dopant_percent": 31, "on_its_neighbours_percent": 25, "can_hold_electrons": 2}], "dopant's_own_levels": [{"shell": "p", "lies": "in the gap", "spin": "majority", "mean_eV": 0.72, "range_eV": [0.62, 0.85], "filled_percent": 100, "on_the_dopant_percent": 30}, {"shell": "p", "lies": "in the gap", "spin": "minority", "mean_eV": 0.78, "range_eV": [0.76, 0.8], "filled_percent": 100, "on_the_dopant_percent": 30}, {"shell": "p", "lies": "in the gap", "spin": "minority", "mean_eV": 1.17, "range_eV": [1.08, 1.25], "filled_percent": 51, "on_the_dopant_percent": 31}], "energies_looked_at_eV": [-1.4, 6.5]}, "LAK, a meta-GGA made for gaps and bonding": {"k_mesh": "5×5×5, through Γ", "spin": "It was started with a moment, and the array's moments are all parallel. An edge's level is the two spins' mean.", "outcome": "It gives no free carriers to the host's bands. The Fermi level lies in a partly filled band of the dopant's own making.", "moment_bohr_magnetons": {"cell": 1.0, "in_the_dopant's_sphere": 0.25, "in_its_neighbours'": 0.17}, "undoped_gap_eV": 3.008, "conduction_edge": {"shift_eV": -0.008, "weight_kept_percent": 97, "on_the_dopant_percent": 2.4, "split_in_the_minority_spin_between": [{"shift_eV": -0.154, "weight_percent": 29}, {"shift_eV": 0.059, "weight_percent": 65}], "minority_spin_over_majority_eV": 0.01}, "valence_edge": {"note": "It isn't well defined, since the dopant spreads its weight over levels that lie well apart.", "split_in_the_majority_spin_between": [{"shift_eV": -0.216, "weight_percent": 67}, {"shift_eV": 0.809, "weight_percent": 27}]}, "valence_band_at_the_level_that_one_hole_for_each_dopant_would_reach": {"slope_over_the_undoped_band's": 0.78, "at_each_pair_of_k_points": [0.86, 0.72], "with_only_the_seven_nearest_put_down_to_the_array": 0.78, "with_the_array's_own_slowing": 0.63, "weight_kept_percent": 73, "on_the_dopant_percent": 1.1, "mostly_in_its_shell": "p", "on_the_replaced_atom_when_undoped_percent": 1.6}, "impurity_bands_in_the_gap": [{"spin": "majority", "mean_eV": 0.71, "range_eV": [0.62, 0.81], "filled_percent": 100, "on_the_dopant_percent": 30, "on_its_neighbours_percent": 24, "can_hold_electrons": 3}, {"spin": "minority", "mean_eV": 0.78, "range_eV": [0.75, 0.8], "filled_percent": 100, "on_the_dopant_percent": 30, "on_its_neighbours_percent": 26, "can_hold_electrons": 1}, {"spin": "minority", "mean_eV": 1.18, "range_eV": [1.1, 1.26], "filled_percent": 50, "on_the_dopant_percent": 31, "on_its_neighbours_percent": 27, "can_hold_electrons": 2}], "dopant's_own_levels": [{"shell": "p", "lies": "in the gap", "spin": "majority", "mean_eV": 0.71, "range_eV": [0.62, 0.81], "filled_percent": 100, "on_the_dopant_percent": 30}, {"shell": "p", "lies": "in the gap", "spin": "minority", "mean_eV": 0.78, "range_eV": [0.75, 0.8], "filled_percent": 100, "on_the_dopant_percent": 30}, {"shell": "p", "lies": "in the gap", "spin": "minority", "mean_eV": 1.18, "range_eV": [1.1, 1.26], "filled_percent": 50, "on_the_dopant_percent": 31}], "energies_looked_at_eV": [-1.4, 6.5]}, "agreement": "The methods agree on the number of free carriers."}, "run_times": ["PBEsol relaxation of a doped cell in VASP, 12 runs (72 atoms): 171 to 439 s each on 8 vCPUs (AMD EPYC, Intel Xeon).", "r²SCAN relaxation of a doped cell in VASP, 5 runs (72 to 96 atoms): 657 to 2,198 s each on 32 vCPUs (AMD EPYC).", "r²SCAN stress of the doped cell in VASP (96 atoms): 3,814 s on 32 vCPUs (AMD EPYC).", "r²SCAN stress of the undoped cell in VASP (96 atoms): 1,044 s on 32 vCPUs (AMD EPYC).", "r²SCAN bands of the doped cell in VASP (96 atoms): 1,518 s on 32 vCPUs (AMD EPYC).", "r²SCAN bands of the undoped cell in VASP (96 atoms): 887 s on 32 vCPUs (AMD EPYC).", "TASK bands of the doped cell in VASP (96 atoms): 2,226 s on 32 vCPUs (AMD EPYC).", "TASK bands of the undoped cell in VASP (96 atoms): 1,209 s on 32 vCPUs (Intel Xeon).", "LAK bands of the doped cell in VASP (96 atoms): 1,849 s on 32 vCPUs (AMD EPYC).", "LAK bands of the undoped cell in VASP (96 atoms): 671 s on 32 vCPUs (AMD EPYC).", "HSE06 bands of the doped cell in VASP (96 atoms): 7,038 s on 32 vCPUs (AMD EPYC).", "HSE06 bands of the undoped cell in VASP (96 atoms): 3,278 s on 32 vCPUs (AMD EPYC)."]}